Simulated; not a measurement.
{"formula": "BaLaRu2Ge2", "space_group": "P4mm", "property": "orbital make-up of the electronic states", "method": {"name": "r²SCAN, with Löwdin's projections of the states", "program": "our DFT code", "known_error": "In our tests on 61 crystals, our DFT code and VASP agreed within 0.05 eV on a centre and 1 point on a share nine times in ten, but another choice of orbitals often changes a share by 10 to 60% of itself, and typically moves a centre by 0.1 eV, or by 0.3 for an early metal's d and 0.7 for a metal's p."}, "notes": ["Our DFT code projects the states on free atoms' orbitals, made orthogonal by Löwdin's method, and our own script averages over energy, so counts and shares are approximate.", "A shell's centre is the mean energy of the middle 80% of its filled states, over all its element's atoms, and its marks are the means around their 10% and 90% points. Its count includes its share of the bonds, so a formally empty shell has one too.", "Energies are from the Fermi level, and states are counted down to −12 eV, or −17 for Ba 5p, La 5d, Ge 4s and Ge 4p. A shell may have gaps between its marks, so its centre is a mean and needn't be a level. Weight in a distant band can pull a mark far out, and the centre too.", "Densities of states are of both spins, and are converged to about 5%, except beside narrow peaks and in dips. Those at the Fermi level are averaged over about 0.1 eV, so beside a steep edge they take in its tail.", "The rest of the states lies in shells that aren't named, such as most elements' outer s, or in no orbital, as between the atoms. Most metals' empty p shells aren't projected on, so their neighbours' counts and shares take in part of that weight.", "The empty d shell of Ba is projected on for the shares, and not for the counts.", "The d shells of Ba and La are wide enough to take in part of the neighbours' states, so their weight in the filled states and at the Fermi level can be too high.", "The f shell of La is empty in the free atom, so its count is mixed in from other states, and its weight in the filled states and at the Fermi level depends much on the projection.", "These states are calculated without spin–orbit coupling, which would split Ba 5p."], "values": {"filled_shells": {"Ba 5p": {"electrons_per_atom": 5.9, "centre_eV": -13.97, "lower_mark_eV": -14.2, "upper_mark_eV": -13.6}, "La 5d": {"electrons_per_atom": 2.2, "centre_eV": -2.34, "lower_mark_eV": -6.7, "upper_mark_eV": -0.4}, "La 4f": {"electrons_per_atom": 0.2, "centre_eV": -1.92, "lower_mark_eV": -4.4, "upper_mark_eV": -0.5}, "Ru 4d": {"electrons_per_atom": 7.5, "centre_eV": -2.3, "lower_mark_eV": -4.5, "upper_mark_eV": -0.9}, "Ge 4s": {"electrons_per_atom": 1.4, "centre_eV": -8.93, "lower_mark_eV": -9.5, "upper_mark_eV": -5.3}, "Ge 4p": {"electrons_per_atom": 2.9, "centre_eV": -2.96, "lower_mark_eV": -4.5, "upper_mark_eV": -0.9}}, "states_at_the_fermi_level_per_eV_per_atom": 0.61, "mean_states_per_eV_per_atom_in_ranges_from_the_fermi_level": {"−1.5 to 0 eV": 0.87, "−0.3 to 0 eV": 0.53, "0 to 0.3 eV": 0.8, "0 to 1.5 eV": 0.74}, "shares_at_the_fermi_level_percent": {"Ba 5d": 30, "Ru 4d": 23, "La 5d": 21, "Ge 4p": 13, "La 4f": 1, "Ge 4s": 1, "the rest": 10}, "states_at_the_fermi_level_per_eV_per_atom_of_its_element": {"Ba 5d": 1.1, "La 5d": 0.78, "La 4f": 0.045, "Ru 4d": 0.42, "Ge 4s": 0.019, "Ge 4p": 0.23}}, "structure": {"cell": {"a": 4.351, "c": 7.875}, "sites": [["Ba", "1a", 0, 0, 0], ["La", "1b", 0.5, 0.5, 0.4004], ["Ru", "2c", 0.5, 0, 0.6625], ["Ge", "1a", 0, 0, 0.5074], ["Ge", "1b", 0.5, 0.5, 0.8185]], "relaxed_in": "r²SCAN", "starting_structure": "a calculated one from the Open Quantum Materials Database"}, "ground_state": {"method": "r²SCAN", "program": "our DFT code", "energy_above_hull_meV_per_atom": 40, "magnetic_order": "none"}, "notes_on_the_results": {"notes": ["Within 1.5 eV of the Fermi level the density of states, per eV and atom and averaged over about 0.1 eV, is highest (1.52) at −1.20 eV. It stays above half of that from −1.63 to −0.88 eV, which reaches beyond those 1.5 eV. Within 1.5 eV of the Fermi level it is lowest (0.42) at +0.65 eV."]}, "run_times": {"this_property": ["Our DFT code, r²SCAN single point with density of states, 2 runs (6 atoms, 320 k-points, 2,025-point k-mesh for the density of states): 71 s each on 4 vCPUs (AMD EPYC).", "Of these, the runs added for the analysis of the shells (methods run: r²SCAN) used 4.7 vCPU-minutes.", "Of these, the runs added for the analysis of the Fermi level (methods run: r²SCAN) used 4.7 vCPU-minutes.", "A calculation may also rest on runs that weren't added for it."]}}